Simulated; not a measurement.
{"formula": "Ca6PdAu5", "space_group": "Cmmm", "property": "electric field gradients and quadrupole couplings", "method": {"name": "r²SCAN", "program": "dft", "known_error": "In our tests on 74 crystals, 83 quadrupole couplings of various elements lay typically 10% from the measured ones, and within 25% four times in five, though small ones can be far off."}, "notes": ["Spin–orbit coupling is left out, which can move the gradients at and beside Au. In our tests it moved some heavy elements' by next to nothing, and Bi's in Bi₂Se₃ by over half."], "caution": "Some of these results are doubtful; see the notes after them.", "values": {"sites": null}, "structure": {"cell": {"a": 5.066, "b": 15.198, "c": 7.198}, "sites": [["Ca", "4k", 0, 0, 0.2485], ["Ca", "8n", 0, 0.3343, 0.2483], ["Pd", "2b", 0.5, 0, 0], ["Au", "2c", 0.5, 0, 0.5], ["Au", "4i", 0, 0.1634, 0], ["Au", "4j", 0, 0.1677, 0.5]], "relaxed_in": "r²SCAN", "starting_structure": "a calculated one from the Alexandria database"}, "ground_state": {"method": "r²SCAN", "program": "dft", "energy_above_hull_meV_per_atom": 38, "magnetic_order": "none"}, "notes_on_the_results": {"notes": ["The gradients are for atoms at rest. Vzz is the tensor's principal value of largest size, in 10²¹ V/m², and η its asymmetry. C_Q is the size of eQVzz/h, for ¹⁹⁷Au, which has spin 3/2 and Q = +547 mb (Stone, IAEA, INDC(NDS)-0833, 2021). A site's number counts its element's sites in the structure's order. None is given as a value, since a gradient at Au didn't settle.", "At Au1, Vzz = +1.65 along c and η = 0.03, so ¹⁹⁷Au has C_Q = 21.8 MHz and its NQR line at 10.9 MHz. A coarser mesh of k-points changes it by 16%.", "At Au2, Vzz = −2.20 along c and η = 0.21, so ¹⁹⁷Au has C_Q = 29.1 MHz and its NQR line at 14.7 MHz. A coarser mesh of k-points changes it by 8%.", "The gradient at Au3 didn't settle, since its Vzz of about +0.17 changes by 0.27 on a coarser mesh of k-points.", "By Löwdin's projections, Au1's d orbitals hold 9.70 electrons, and dxy + dx²−y² − (dxz + dyz)/2 − dz² is 0.00, with z along the axis of Vzz; Au2's d orbitals hold 9.70 electrons, and dxy + dx²−y² − (dxz + dyz)/2 − dz² is 0.00, with z along the axis of Vzz. These counts move charge from anions to cations, so they compare only between sites with like neighbours, and to about 0.03 electron. A positive imbalance makes Vzz more positive, but uneven p orbitals, which aren't counted, often outweigh it.", "Vzz at other sites: Ca1 +0.12 (with η = 0.86, so of unsure sign), Ca2 +0.27, Pd +0.47. Vzz at Ca1 is unsure, since it changes much with the k-points.", "At another element's site that isn't called unsure, a coarser mesh of k-points may change the gradient by up to a quarter, or by 0.04 × 10²¹ V/m² where it is small."]}, "run_times": {"this_property": ["r²SCAN single point with electric field gradients, 2 runs (12 atoms, 800 eV cutoff): 37 s (320 k-points) and 53 s (648 k-points) on 16 vCPUs (AMD EPYC).", "r²SCAN single point (12 atoms, 320 k-points): 19 s on 16 vCPUs (AMD EPYC).", "Together these used 29 vCPU-minutes."]}}